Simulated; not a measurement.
{"material": "amorphous Al₀.₉Si₀.₁O₁.₁₃N₀.₂₈ on GaN", "family": "amorphous insulators on GaN and silicon carbide", "design": {"channel": "GaN", "host": "Al", "guest": "Si", "share": 0.1, "nitrogen": 0.2}, "what": "one periodic stack of amorphous Al₀.₉Si₀.₁O₁.₁₃N₀.₂₈ and GaN(0001), with two interfaces", "formula": "Al52Ga120H18N138O72Si6", "method": "Quenched from the melt with the learned potential PET-MAD, and partly relaxed in r²SCAN with the channel's inner planes held. The barriers use this stack's line-up, HSE06 edges for the channel, and dielectric-dependent PBE0 edges for the vibrating glass. The channel is two mirrored halves, whose backs are capped with hydrogen and face each other across a gap.", "check_against_measurements": {"summary": "Barriers for holes were compared with 18 photoemission values from three groups, mostly of simple oxides on GaN. A change of insulator within one group's values was 0.63 eV off, against 1.03 eV for predicting no change, but among the metal oxides alone it was hardly better than predicting no change. Barriers for electrons failed the same check (1.6 eV off, no better than no change), and oxynitrides, the interface's own dipole and the other properties are unchecked.", "properties": {"barrier for holes": {"bar": "missed, with an error in a change of 0.63 eV, where 0.5 was allowed and predicting no change gives 1.03", "least_change_taken_as_resolved": "0.65 eV"}}, "failed": {"barrier for electrons": "an error in a change of 1.63 eV, against a bar of 0.50 and 1.60 for predicting no change"}}, "known_limit": "Against 12 measured cases on GaN and SiC, ten of this method's conduction edges were within about 0.8 eV, as often high as low. MgO's was about 3 eV too low, and that of an oxide of Al and Ti 1.5 eV too high. So a change in the barrier for electrons between insulators was no better than predicting none.", "caveats": ["By our own rule, a cell is partly crystallised if its cations' strongest Bragg peak is over half a perfect crystal's. Glassy ones have 0.15 to 0.4 of it, and some lie between.", "The hybrid's gaps of these glasses can miss those of real films by about 2 eV either way. Silica's is 9.9 eV against a measured 8.9 (Afanas'ev and Stesmans, 2000), and MgO's barriers on GaN are 2.3 eV for holes and 0.1 for electrons, against a measured 1.2 and 2.8 (Supardan and colleagues, 2019)."], "against_photoemission": "This very pair wasn't compared. In the check's Al₂O₃ on GaN, the insulator's conduction edge over the channel's valence edge is 0.13 eV above the median of 3 series of measurements (whose values span 0.8 eV), and the barrier for holes is within 0.1 eV of the median of 2 series of measurements (whose values span 0.8 eV). Nitrogen moves the valence edge, and this design may miss by another amount.", "quench_ps": 13.8, "partly_crystallised": false, "strongest_bragg_peak_of_the_cations": 0.245, "barriers_ev": {"electrons": 3.163, "holes": -0.236}, "r2scan_gap_at_one_k_point_ev": 0.08, "largest_force_left_ev_angstrom": 0.054, "structure_from_learned_potential": {"lattice_angstrom": [[9.567, 5.524, 0.0], [-9.567, 5.524, 0.0], [0.0, 0.0, 47.917]], "sites_fractional": [["Ga", 0.0005, 0.4956, 0.5853], ["Ga", 0.1703, 0.8358, 0.5888], ["Ga", 0.0021, 0.9981, 0.5829], ["Ga", 0.162, 0.3285, 0.5825], ["Ga", 0.335, 0.6716, 0.5886], ["Ga", 0.3377, 0.1687, 0.5839], ["Ga", 0.4958, 0.4997, 0.5845], ["Ga", 0.6673, 0.833, 0.5843], ["Ga", 0.5002, 0.0004, 0.5859], ["Ga", 0.6678, 0.332, 0.5819], ["Ga", 0.8347, 0.6643, 0.5805], ["Ga", 0.8342, 0.1637, 0.5862], ["N", 0.1675, 0.6666, 0.5742], ["N", 0.335, 0.0014, 0.5719], ["N", 0.1702, 0.165, 0.5708], ["N", 0.3289, 0.5023, 0.5726], ["N", 0.4988, 0.8323, 0.5722], ["N", 0.5027, 0.3377, 0.5711], ["N", 0.6668, 0.6642, 0.5727], ["N", 0.8342, 0.9956, 0.571], ["N", 0.6692, 0.1651, 0.5716], ["N", 0.8353, 0.4999, 0.5713], ["N", 0.002, 0.8302, 0.5725], ["N", 0.9977, 0.3292, 0.5711], ["Ga", 0.1678, 0.6672, 0.5325], ["Ga", 0.3338, 0.9999, 0.5314], ["Ga", 0.1676, 0.1667, 0.5303], ["Ga", 0.3323, 0.5014, 0.5314], ["Ga", 0.4988, 0.8329, 0.5315], ["Ga", 0.4998, 0.3337, 0.5304], ["Ga", 0.6659, 0.6667, 0.5306], ["Ga", 0.8333, 0.9999, 0.5308], ["Ga", 0.6669, 0.1649, 0.531], ["Ga", 0.8342, 0.4994, 0.5301], ["Ga", 0.0022, 0.834, 0.5308], ["Ga", 0.9989, 0.3323, 0.5308], ["N", 0.0, 0.5, 0.518], ["N", 0.1667, 0.8333, 0.518], ["N", 0.0, 0.0, 0.518], ["N", 0.1667, 0.3333, 0.518], ["N", 0.3333, 0.6667, 0.518], ["N", 0.3333, 0.1667, 0.518], ["N", 0.5, 0.5, 0.518], ["N", 0.6667, 0.8333, 0.518], ["N", 0.5, 0.0, 0.518], ["N", 0.6667, 0.3333, 0.518], ["N", 0.8333, 0.6667, 0.518], ["N", 0.8333, 0.1667, 0.518], ["Ga", 0.0, 0.5, 0.4771], ["Ga", 0.1667, 0.8333, 0.4771], ["Ga", 0.0, 0.0, 0.4771], ["Ga", 0.1667, 0.3333, 0.4771], ["Ga", 0.3333, 0.6667, 0.4771], ["Ga", 0.3333, 0.1667, 0.4771], ["Ga", 0.5, 0.5, 0.4771], ["Ga", 0.6667, 0.8333, 0.4771], ["Ga", 0.5, 0.0, 0.4771], ["Ga", 0.6667, 0.3333, 0.4771], ["Ga", 0.8333, 0.6667, 0.4771], ["Ga", 0.8333, 0.1667, 0.4771], ["N", 0.1667, 0.6667, 0.4638], ["N", 0.3333, 1.0, 0.4638], ["N", 0.1667, 0.1667, 0.4638], ["N", 0.3333, 0.5, 0.4638], ["N", 0.5, 0.8333, 0.4638], ["N", 0.5, 0.3333, 0.4638], ["N", 0.6667, 0.6667, 0.4638], ["N", 0.8333, 1.0, 0.4638], ["N", 0.6667, 0.1667, 0.4638], ["N", 0.8333, 0.5, 0.4638], ["N", 0.0, 0.8333, 0.4638], ["N", 1.0, 0.3333, 0.4638], ["Ga", 0.1667, 0.6667, 0.4229], ["Ga", 0.3333, 1.0, 0.4229], ["Ga", 0.1667, 0.1667, 0.4229], ["Ga", 0.3333, 0.5, 0.4229], ["Ga", 0.5, 0.8333, 0.4229], ["Ga", 0.5, 0.3333, 0.4229], ["Ga", 0.6667, 0.6667, 0.4229], ["Ga", 0.8333, 1.0, 0.4229], ["Ga", 0.6667, 0.1667, 0.4229], ["Ga", 0.8333, 0.5, 0.4229], ["Ga", 0.0, 0.8333, 0.4229], ["Ga", 1.0, 0.3333, 0.4229], ["N", 0.0, 0.5, 0.4096], ["N", 0.1667, 0.8333, 0.4096], ["N", 0.0, 0.0, 0.4096], ["N", 0.1667, 0.3333, 0.4096], ["N", 0.3333, 0.6667, 0.4096], ["N", 0.3333, 0.1667, 0.4096], ["N", 0.5, 0.5, 0.4096], ["N", 0.6667, 0.8333, 0.4096], ["N", 0.5, 0.0, 0.4096], ["N", 0.6667, 0.3333, 0.4096], ["N", 0.8333, 0.6667, 0.4096], ["N", 0.8333, 0.1667, 0.4096], ["Ga", 0.0, 0.5, 0.3687], ["Ga", 0.1667, 0.8333, 0.3687], ["Ga", 0.0, 0.0, 0.3687], ["Ga", 0.1667, 0.3333, 0.3687], ["Ga", 0.3333, 0.6667, 0.3687], ["Ga", 0.3333, 0.1667, 0.3687], ["Ga", 0.5, 0.5, 0.3687], ["Ga", 0.6667, 0.8333, 0.3687], ["Ga", 0.5, 0.0, 0.3687], ["Ga", 0.6667, 0.3333, 0.3687], ["Ga", 0.8333, 0.6667, 0.3687], ["Ga", 0.8333, 0.1667, 0.3687], ["N", 0.1667, 0.6667, 0.3554], ["N", 0.3333, 1.0, 0.3554], ["N", 0.1667, 0.1667, 0.3554], ["N", 0.3333, 0.5, 0.3554], ["N", 0.5, 0.8333, 0.3554], ["N", 0.5, 0.3333, 0.3554], ["N", 0.6667, 0.6667, 0.3554], ["N", 0.8333, 1.0, 0.3554], ["N", 0.6667, 0.1667, 0.3554], ["N", 0.8333, 0.5, 0.3554], ["N", 0.0, 0.8333, 0.3554], ["N", 1.0, 0.3333, 0.3554], ["H", 0.3333, 1.0, 0.3341], ["H", 0.1667, 0.1667, 0.3341], ["H", 0.3333, 0.5, 0.3341], ["H", 0.5, 0.8333, 0.3341], ["H", 0.6667, 0.6667, 0.3341], ["H", 0.6667, 0.1667, 0.3341], ["H", 0.8333, 0.5, 0.3341], ["H", 0.0, 0.8333, 0.3341], ["H", 1.0, 0.3333, 0.3341], ["Ga", 0.0102, 0.5128, 0.9991], ["Ga", 0.1746, 0.8449, 0.9993], ["Ga", 0.0063, 0.0126, 0.9977], ["Ga", 0.1718, 0.3448, 0.0008], ["Ga", 0.3424, 0.6734, 0.9989], ["Ga", 0.3377, 0.1743, 0.0024], ["Ga", 0.5091, 0.5092, 0.9974], ["Ga", 0.6718, 0.8408, 0.0004], ["Ga", 0.5058, 0.0095, 0.0038], ["Ga", 0.6723, 0.3445, 0.0014], ["Ga", 0.8406, 0.6776, 0.0011], ["Ga", 0.8365, 0.1754, 0.0039], ["N", 0.1768, 0.678, 0.0123], ["N", 0.3364, 0.005, 0.0146], ["N", 0.1701, 0.1761, 0.0128], ["N", 0.341, 0.5072, 0.0127], ["N", 0.5039, 0.8392, 0.0134], ["N", 0.505, 0.3427, 0.0137], ["N", 0.6749, 0.6761, 0.0139], ["N", 0.8386, 0.0072, 0.0142], ["N", 0.6719, 0.1792, 0.0153], ["N", 0.8421, 0.5103, 0.0122], ["N", 0.0078, 0.845, 0.0123], ["N", 0.0048, 0.3453, 0.0139], ["Ga", 0.1686, 0.6684, 0.0537], ["Ga", 0.3329, 0.9998, 0.0551], ["Ga", 0.1661, 0.1673, 0.0541], ["Ga", 0.3352, 0.5011, 0.0538], ["Ga", 0.5003, 0.8329, 0.0545], ["Ga", 0.5008, 0.3354, 0.0543], ["Ga", 0.6671, 0.6673, 0.0543], ["Ga", 0.8341, 0.9998, 0.0545], ["Ga", 0.6675, 0.1685, 0.0556], ["Ga", 0.8349, 0.5014, 0.0542], ["Ga", 0.0012, 0.8354, 0.0538], ["Ga", 0.0013, 0.3356, 0.0547], ["N", 0.0, 0.5, 0.0676], ["N", 0.1667, 0.8333, 0.0676], ["N", 0.0, 0.0, 0.0676], ["N", 0.1667, 0.3333, 0.0676], ["N", 0.3333, 0.6667, 0.0676], ["N", 0.3333, 0.1667, 0.0676], ["N", 0.5, 0.5, 0.0676], ["N", 0.6667, 0.8333, 0.0676], ["N", 0.5, 0.0, 0.0676], ["N", 0.6667, 0.3333, 0.0676], ["N", 0.8333, 0.6667, 0.0676], ["N", 0.8333, 0.1667, 0.0676], ["Ga", 0.0, 0.5, 0.1084], ["Ga", 0.1667, 0.8333, 0.1084], ["Ga", 0.0, 0.0, 0.1084], ["Ga", 0.1667, 0.3333, 0.1084], ["Ga", 0.3333, 0.6667, 0.1084], ["Ga", 0.3333, 0.1667, 0.1084], ["Ga", 0.5, 0.5, 0.1084], ["Ga", 0.6667, 0.8333, 0.1084], ["Ga", 0.5, 0.0, 0.1084], ["Ga", 0.6667, 0.3333, 0.1084], ["Ga", 0.8333, 0.6667, 0.1084], ["Ga", 0.8333, 0.1667, 0.1084], ["N", 0.1667, 0.6667, 0.1218], ["N", 0.3333, 1.0, 0.1218], ["N", 0.1667, 0.1667, 0.1218], ["N", 0.3333, 0.5, 0.1218], ["N", 0.5, 0.8333, 0.1218], ["N", 0.5, 0.3333, 0.1218], ["N", 0.6667, 0.6667, 0.1218], ["N", 0.8333, 1.0, 0.1218], ["N", 0.6667, 0.1667, 0.1218], ["N", 0.8333, 0.5, 0.1218], ["N", 0.0, 0.8333, 0.1218], ["N", 1.0, 0.3333, 0.1218], ["Ga", 0.1667, 0.6667, 0.1626], ["Ga", 0.3333, 1.0, 0.1626], ["Ga", 0.1667, 0.1667, 0.1626], ["Ga", 0.3333, 0.5, 0.1626], ["Ga", 0.5, 0.8333, 0.1626], ["Ga", 0.5, 0.3333, 0.1626], ["Ga", 0.6667, 0.6667, 0.1626], ["Ga", 0.8333, 1.0, 0.1626], ["Ga", 0.6667, 0.1667, 0.1626], ["Ga", 0.8333, 0.5, 0.1626], ["Ga", 0.0, 0.8333, 0.1626], ["Ga", 1.0, 0.3333, 0.1626], ["N", 0.0, 0.5, 0.176], ["N", 0.1667, 0.8333, 0.176], ["N", 0.0, 0.0, 0.176], ["N", 0.1667, 0.3333, 0.176], ["N", 0.3333, 0.6667, 0.176], ["N", 0.3333, 0.1667, 0.176], ["N", 0.5, 0.5, 0.176], ["N", 0.6667, 0.8333, 0.176], ["N", 0.5, 0.0, 0.176], ["N", 0.6667, 0.3333, 0.176], ["N", 0.8333, 0.6667, 0.176], ["N", 0.8333, 0.1667, 0.176], ["Ga", 0.0, 0.5, 0.2168], ["Ga", 0.1667, 0.8333, 0.2168], ["Ga", 0.0, 0.0, 0.2168], ["Ga", 0.1667, 0.3333, 0.2168], ["Ga", 0.3333, 0.6667, 0.2168], ["Ga", 0.3333, 0.1667, 0.2168], ["Ga", 0.5, 0.5, 0.2168], ["Ga", 0.6667, 0.8333, 0.2168], ["Ga", 0.5, 0.0, 0.2168], ["Ga", 0.6667, 0.3333, 0.2168], ["Ga", 0.8333, 0.6667, 0.2168], ["Ga", 0.8333, 0.1667, 0.2168], ["N", 0.1667, 0.6667, 0.2302], ["N", 0.3333, 1.0, 0.2302], ["N", 0.1667, 0.1667, 0.2302], ["N", 0.3333, 0.5, 0.2302], ["N", 0.5, 0.8333, 0.2302], ["N", 0.5, 0.3333, 0.2302], ["N", 0.6667, 0.6667, 0.2302], ["N", 0.8333, 1.0, 0.2302], ["N", 0.6667, 0.1667, 0.2302], ["N", 0.8333, 0.5, 0.2302], ["N", 0.0, 0.8333, 0.2302], ["N", 1.0, 0.3333, 0.2302], ["H", 0.3333, 1.0, 0.2515], ["H", 0.1667, 0.1667, 0.2515], ["H", 0.3333, 0.5, 0.2515], ["H", 0.5, 0.8333, 0.2515], ["H", 0.6667, 0.6667, 0.2515], ["H", 0.6667, 0.1667, 0.2515], ["H", 0.8333, 0.5, 0.2515], ["H", 0.0, 0.8333, 0.2515], ["H", 1.0, 0.3333, 0.2515], ["Si", 0.3325, 0.7238, 0.8276], ["Al", 0.5202, 0.6786, 0.9446], ["O", 0.7714, 0.5743, 0.7572], ["Al", 0.4948, 0.011, 0.8982], ["O", 0.545, 0.6244, 0.6738], ["O", 0.5197, 0.1793, 0.6732], ["N", 0.5499, 0.5448, 0.9598], ["O", 0.7325, 0.9549, 0.8695], ["Al", 0.6732, 0.9518, 0.7032], ["O", 0.2316, 0.0942, 0.6687], ["Al", 0.1813, 0.5175, 0.9444], ["Al", 0.0186, 0.0397, 0.917], ["Al", 0.6816, 0.2421, 0.693], ["O", 0.0493, 0.559, 0.96], ["O", 0.7705, 0.8798, 0.8169], ["O", 0.9494, 0.7423, 0.811], ["N", 0.3662, 0.5843, 0.8177], ["O", 0.6608, 0.3521, 0.9611], ["O", 0.3792, 0.1769, 0.8662], ["N", 0.7259, 0.1042, 0.8127], ["Al", 0.8694, 0.6652, 0.892], ["Al", 0.341, 0.8588, 0.6428], ["Al", 0.9803, 0.9571, 0.6992], ["Al", 0.5356, 0.5155, 0.8955], ["O", 0.0603, 0.6482, 0.6821], ["O", 0.4747, 0.8589, 0.8337], ["O", 0.5258, 0.6177, 0.7253], ["N", 0.0885, 0.4214, 0.8058], ["Al", 0.5135, 0.1792, 0.6363], ["Al", 0.1196, 0.9566, 0.6455], ["O", 0.9781, 0.8502, 0.6688], ["Al", 0.6717, 0.6874, 0.7025], ["Al", 0.7242, 0.8142, 0.887], ["O", 0.6687, 0.3249, 0.6216], ["O", 0.1453, 0.2805, 0.6213], ["O", 0.837, 0.5796, 0.6405], ["Al", 0.0649, 0.3426, 0.8896], ["Al", 0.4244, 0.7004, 0.7353], ["Al", 0.0249, 0.2833, 0.8343], ["Al", 0.3564, 0.2018, 0.8992], ["N", 0.1722, 0.514, 0.9072], ["O", 0.2994, 0.6445, 0.767], ["Si", 0.6563, 0.202, 0.8009], ["Si", 0.2489, 0.5004, 0.79], ["O", 0.5704, 0.6935, 0.9075], ["O", 0.9963, 0.5753, 0.7766], ["O", 0.3972, 0.3678, 0.9089], ["Al", 0.1487, 0.2607, 0.6905], ["Al", 0.7822, 0.1249, 0.8865], ["Al", 0.1169, 0.5418, 0.7093], ["Al", 0.8323, 0.8461, 0.9495], ["Si", 0.8226, 0.4258, 0.6385], ["Al", 0.6311, 0.9978, 0.8431], ["O", 0.5427, 0.0453, 0.9658], ["N", 0.9778, 0.1788, 0.9117], ["O", 0.6105, 0.0923, 0.8701], ["O", 0.1766, 0.7042, 0.7301], ["Al", 0.3328, 0.2815, 0.7824], ["O", 0.1742, 0.8704, 0.7696], ["O", 0.605, 0.1436, 0.767], ["Al", 0.3904, 0.5044, 0.6978], ["Al", 0.6635, 0.9851, 0.6374], ["O", 0.3125, 0.6128, 0.7052], ["O", 0.9518, 0.4381, 0.621], ["O", 0.6426, 0.8193, 0.6229], ["O", 0.9819, 0.135, 0.8139], ["O", 0.3634, 0.7086, 0.6296], ["O", 0.3504, 0.648, 0.9589], ["O", 0.2539, 0.648, 0.8578], ["O", 0.8609, 0.6912, 0.9584], ["N", 0.1912, 0.8639, 0.6268], ["O", 0.0115, 0.1376, 0.6675], ["Al", 0.1382, 0.8613, 0.8065], ["N", 0.5099, 0.0138, 0.6259], ["Al", 0.2027, 0.0026, 0.7455], ["O", 0.1828, 0.062, 0.9132], ["O", 0.7864, 0.6158, 0.6992], ["O", 0.3718, 0.0854, 0.7262], ["O", 0.8645, 0.8678, 0.9125], ["O", 0.3544, 0.1479, 0.9651], ["Al", 0.2669, 0.012, 0.9386], ["O", 0.7959, 0.0015, 0.7686], ["O", 0.6442, 0.3297, 0.7198], ["O", 0.8796, 0.2653, 0.7601], ["Al", 0.0302, 0.6949, 0.9424], ["N", 0.0389, 0.6997, 0.9044], ["O", 0.1994, 0.1393, 0.7621], ["O", 0.4561, 0.5062, 0.6225], ["N", 0.2674, 0.3921, 0.7694], ["O", 0.8108, 0.7428, 0.865], ["O", 0.285, 0.3943, 0.6671], ["Si", 0.827, 0.0317, 0.8018], ["O", 0.3137, 0.9001, 0.6795], ["Al", 0.9433, 0.4001, 0.785], ["O", 0.7786, 0.3747, 0.7988], ["O", 0.6641, 0.0489, 0.9165], ["Al", 0.3529, 0.0761, 0.689], ["Al", 0.1797, 0.2713, 0.7403], ["Al", 0.8099, 0.7549, 0.8273], ["Al", 0.7892, 0.5038, 0.7273], ["Al", 0.5223, 0.1851, 0.9509], ["O", 0.0237, 0.0147, 0.6223], ["O", 0.3126, 0.3326, 0.7134], ["O", 0.5246, 0.174, 0.8181], ["N", 0.6693, 0.8494, 0.9596], ["O", 0.6822, 0.5844, 0.8145], ["N", 0.9131, 0.2711, 0.8652], ["N", 0.7446, 0.1382, 0.713], ["O", 0.6032, 0.9172, 0.67], ["Al", 0.202, 0.6852, 0.893], ["Al", 0.5028, 0.5109, 0.8239], ["O", 0.1673, 0.8538, 0.9586], ["N", 0.9855, 0.0216, 0.958], ["N", 0.0886, 0.3599, 0.7133], ["O", 0.7887, 0.8733, 0.7036], ["O", 0.8288, 0.1674, 0.9648], ["Al", 0.9147, 0.6667, 0.6717], ["Al", 0.676, 0.5088, 0.9439], ["Si", 0.9936, 0.1422, 0.6347], ["O", 0.9219, 0.4614, 0.72], ["O", 0.1726, 0.3482, 0.8595], ["O", 0.0998, 0.9015, 0.7161], ["O", 0.355, 0.8411, 0.9005], ["O", 0.5545, 0.8811, 0.7322], ["Al", 0.5039, 0.6722, 0.6414], ["Al", 0.3092, 0.5163, 0.8563], ["Al", 0.322, 0.3394, 0.6365], ["O", 0.1316, 0.3527, 0.9622], ["O", 0.382, 0.2214, 0.6229], ["Al", 0.3756, 0.1667, 0.8317], ["O", 0.4817, 0.5371, 0.8608], ["Al", 0.1697, 0.705, 0.7677], ["O", 0.2247, 0.0257, 0.8188], ["Al", 0.5227, 0.2199, 0.7455], ["Al", 0.7153, 0.083, 0.7522], ["Al", 0.6757, 0.0186, 0.9511], ["O", 0.4857, 0.3059, 0.7691], ["Al", 0.913, 0.2955, 0.7242], ["O", 0.0668, 0.1172, 0.7168], ["Al", 0.8265, 0.5697, 0.7904], ["Al", 0.1675, 0.7977, 0.7019], ["N", 0.8388, 0.1209, 0.6243], ["N", 0.706, 0.5372, 0.9069], ["Al", 0.9859, 0.1948, 0.9496], ["N", 0.4365, 0.1115, 0.9188], ["O", 0.3869, 0.3296, 0.8178], ["O", 0.7991, 0.3492, 0.6678], ["O", 0.2249, 0.7524, 0.8088]]}, "structure_after_r2scan": {"lattice_angstrom": [[9.567, 5.524, 0.0], [-9.567, 5.524, 0.0], [0.0, 0.0, 47.917]], "sites_fractional": [["Ga", 0.9956, 0.4927, 0.586], ["Ga", 0.166, 0.8343, 0.5893], ["Ga", 0.9983, 0.9962, 0.5834], ["Ga", 0.1582, 0.3271, 0.5826], ["Ga", 0.3314, 0.6694, 0.5893], ["Ga", 0.3333, 0.1671, 0.5846], ["Ga", 0.4923, 0.4985, 0.5855], ["Ga", 0.6639, 0.8314, 0.5849], ["Ga", 0.4959, 0.9983, 0.5866], ["Ga", 0.6634, 0.33, 0.5827], ["Ga", 0.8312, 0.6628, 0.5812], ["Ga", 0.8291, 0.1614, 0.5864], ["N", 0.1634, 0.6641, 0.5746], ["N", 0.3316, 0.0004, 0.5721], ["N", 0.1666, 0.1632, 0.5709], ["N", 0.3258, 0.5006, 0.5727], ["N", 0.4954, 0.8307, 0.5724], ["N", 0.4989, 0.3364, 0.5715], ["N", 0.6631, 0.6624, 0.5729], ["N", 0.831, 0.9936, 0.571], ["N", 0.6647, 0.1634, 0.5717], ["N", 0.8311, 0.4979, 0.5716], ["N", 0.9984, 0.8289, 0.5725], ["N", 0.9938, 0.3274, 0.5711], ["Ga", 0.1673, 0.6668, 0.5329], ["Ga", 0.3335, 1.0, 0.5318], ["Ga", 0.1674, 0.1663, 0.5305], ["Ga", 0.332, 0.5014, 0.5316], ["Ga", 0.4984, 0.833, 0.5318], ["Ga", 0.4994, 0.3337, 0.5309], ["Ga", 0.6654, 0.6664, 0.531], ["Ga", 0.8329, 0.9996, 0.531], ["Ga", 0.6664, 0.1648, 0.5313], ["Ga", 0.8336, 0.4992, 0.5305], ["Ga", 0.0017, 0.8338, 0.5311], ["Ga", 0.9985, 0.3321, 0.531], ["N", 0.0, 0.5, 0.518], ["N", 0.1667, 0.8333, 0.518], ["N", 0.0, 0.0, 0.518], ["N", 0.1667, 0.3333, 0.518], ["N", 0.3333, 0.6667, 0.518], ["N", 0.3333, 0.1667, 0.518], ["N", 0.5, 0.5, 0.518], ["N", 0.6667, 0.8333, 0.518], ["N", 0.5, 0.0, 0.518], ["N", 0.6667, 0.3333, 0.518], ["N", 0.8333, 0.6667, 0.518], ["N", 0.8333, 0.1667, 0.518], ["Ga", 0.0, 0.5, 0.4771], ["Ga", 0.1667, 0.8333, 0.4771], ["Ga", 0.0, 0.0, 0.4771], ["Ga", 0.1667, 0.3333, 0.4771], ["Ga", 0.3333, 0.6667, 0.4771], ["Ga", 0.3333, 0.1667, 0.4771], ["Ga", 0.5, 0.5, 0.4771], ["Ga", 0.6667, 0.8333, 0.4771], ["Ga", 0.5, 0.0, 0.4771], ["Ga", 0.6667, 0.3333, 0.4771], ["Ga", 0.8333, 0.6667, 0.4771], ["Ga", 0.8333, 0.1667, 0.4771], ["N", 0.1667, 0.6667, 0.4638], ["N", 0.3333, 1.0, 0.4638], ["N", 0.1667, 0.1667, 0.4638], ["N", 0.3333, 0.5, 0.4638], ["N", 0.5, 0.8333, 0.4638], ["N", 0.5, 0.3333, 0.4638], ["N", 0.6667, 0.6667, 0.4638], ["N", 0.8333, 1.0, 0.4638], ["N", 0.6667, 0.1667, 0.4638], ["N", 0.8333, 0.5, 0.4638], ["N", 0.0, 0.8333, 0.4638], ["N", 1.0, 0.3333, 0.4638], ["Ga", 0.1667, 0.6667, 0.4229], ["Ga", 0.3333, 1.0, 0.4229], ["Ga", 0.1667, 0.1667, 0.4229], ["Ga", 0.3333, 0.5, 0.4229], ["Ga", 0.5, 0.8333, 0.4229], ["Ga", 0.5, 0.3333, 0.4229], ["Ga", 0.6667, 0.6667, 0.4229], ["Ga", 0.8333, 1.0, 0.4229], ["Ga", 0.6667, 0.1667, 0.4229], ["Ga", 0.8333, 0.5, 0.4229], ["Ga", 0.0, 0.8333, 0.4229], ["Ga", 1.0, 0.3333, 0.4229], ["N", 0.0, 0.5, 0.4096], ["N", 0.1667, 0.8333, 0.4096], ["N", 0.0, 0.0, 0.4096], ["N", 0.1667, 0.3333, 0.4096], ["N", 0.3333, 0.6667, 0.4096], ["N", 0.3333, 0.1667, 0.4096], ["N", 0.5, 0.5, 0.4096], ["N", 0.6667, 0.8333, 0.4096], ["N", 0.5, 0.0, 0.4096], ["N", 0.6667, 0.3333, 0.4096], ["N", 0.8333, 0.6667, 0.4096], ["N", 0.8333, 0.1667, 0.4096], ["Ga", 0.0, 0.5, 0.3687], ["Ga", 0.1667, 0.8333, 0.3687], ["Ga", 0.0, 0.0, 0.3687], ["Ga", 0.1667, 0.3333, 0.3687], ["Ga", 0.3333, 0.6667, 0.3687], ["Ga", 0.3333, 0.1667, 0.3687], ["Ga", 0.5, 0.5, 0.3687], ["Ga", 0.6667, 0.8333, 0.3687], ["Ga", 0.5, 0.0, 0.3687], ["Ga", 0.6667, 0.3333, 0.3687], ["Ga", 0.8333, 0.6667, 0.3687], ["Ga", 0.8333, 0.1667, 0.3687], ["N", 0.1667, 0.6667, 0.3554], ["N", 0.3333, 1.0, 0.3554], ["N", 0.1667, 0.1667, 0.3554], ["N", 0.3333, 0.5, 0.3554], ["N", 0.5, 0.8333, 0.3554], ["N", 0.5, 0.3333, 0.3554], ["N", 0.6667, 0.6667, 0.3554], ["N", 0.8333, 1.0, 0.3554], ["N", 0.6667, 0.1667, 0.3554], ["N", 0.8333, 0.5, 0.3554], ["N", 0.0, 0.8333, 0.3554], ["N", 1.0, 0.3333, 0.3554], ["H", 0.3333, 1.0, 0.3341], ["H", 0.1667, 0.1667, 0.3341], ["H", 0.3333, 0.5, 0.3341], ["H", 0.5, 0.8333, 0.3341], ["H", 0.6667, 0.6667, 0.3341], ["H", 0.6667, 0.1667, 0.3341], ["H", 0.8333, 0.5, 0.3341], ["H", 0.0, 0.8333, 0.3341], ["H", 1.0, 0.3333, 0.3341], ["Ga", 0.0061, 0.5056, 0.999], ["Ga", 0.171, 0.8378, 0.9991], ["Ga", 0.003, 0.0048, 0.9975], ["Ga", 0.1691, 0.3382, 0.0009], ["Ga", 0.3388, 0.6662, 0.9986], ["Ga", 0.3343, 0.1661, 0.0016], ["Ga", 0.5061, 0.503, 0.9979], ["Ga", 0.6696, 0.833, 0.0002], ["Ga", 0.5027, 0.0, 0.0042], ["Ga", 0.6655, 0.3362, 0.9997], ["Ga", 0.8379, 0.671, 0.9996], ["Ga", 0.8333, 0.1692, 0.0036], ["N", 0.1735, 0.6715, 0.0124], ["N", 0.3341, 0.9981, 0.0147], ["N", 0.168, 0.1698, 0.0127], ["N", 0.3373, 0.5014, 0.0132], ["N", 0.5015, 0.8309, 0.0137], ["N", 0.5006, 0.3347, 0.0136], ["N", 0.6738, 0.6703, 0.0141], ["N", 0.8357, 0.0015, 0.0142], ["N", 0.6683, 0.1732, 0.0149], ["N", 0.8363, 0.5022, 0.0115], ["N", 0.0055, 0.8388, 0.0127], ["N", 0.0015, 0.3391, 0.014], ["Ga", 0.1684, 0.668, 0.0535], ["Ga", 0.3323, 0.999, 0.0549], ["Ga", 0.166, 0.1665, 0.0539], ["Ga", 0.3346, 0.5004, 0.0538], ["Ga", 0.5, 0.8316, 0.0544], ["Ga", 0.5002, 0.3343, 0.054], ["Ga", 0.6677, 0.6671, 0.0541], ["Ga", 0.8337, 0.999, 0.0543], ["Ga", 0.6672, 0.1685, 0.0551], ["Ga", 0.8338, 0.5005, 0.0535], ["Ga", 0.0007, 0.8346, 0.0536], ["Ga", 0.0007, 0.3349, 0.0545], ["N", 0.0, 0.5, 0.0676], ["N", 0.1667, 0.8333, 0.0676], ["N", 0.0, 0.0, 0.0676], ["N", 0.1667, 0.3333, 0.0676], ["N", 0.3333, 0.6667, 0.0676], ["N", 0.3333, 0.1667, 0.0676], ["N", 0.5, 0.5, 0.0676], ["N", 0.6667, 0.8333, 0.0676], ["N", 0.5, 0.0, 0.0676], ["N", 0.6667, 0.3333, 0.0676], ["N", 0.8333, 0.6667, 0.0676], ["N", 0.8333, 0.1667, 0.0676], ["Ga", 0.0, 0.5, 0.1084], ["Ga", 0.1667, 0.8333, 0.1084], ["Ga", 0.0, 0.0, 0.1084], ["Ga", 0.1667, 0.3333, 0.1084], ["Ga", 0.3333, 0.6667, 0.1084], ["Ga", 0.3333, 0.1667, 0.1084], ["Ga", 0.5, 0.5, 0.1084], ["Ga", 0.6667, 0.8333, 0.1084], ["Ga", 0.5, 0.0, 0.1084], ["Ga", 0.6667, 0.3333, 0.1084], ["Ga", 0.8333, 0.6667, 0.1084], ["Ga", 0.8333, 0.1667, 0.1084], ["N", 0.1667, 0.6667, 0.1218], ["N", 0.3333, 1.0, 0.1218], ["N", 0.1667, 0.1667, 0.1218], ["N", 0.3333, 0.5, 0.1218], ["N", 0.5, 0.8333, 0.1218], ["N", 0.5, 0.3333, 0.1218], ["N", 0.6667, 0.6667, 0.1218], ["N", 0.8333, 1.0, 0.1218], ["N", 0.6667, 0.1667, 0.1218], ["N", 0.8333, 0.5, 0.1218], ["N", 0.0, 0.8333, 0.1218], ["N", 1.0, 0.3333, 0.1218], ["Ga", 0.1667, 0.6667, 0.1626], ["Ga", 0.3333, 1.0, 0.1626], ["Ga", 0.1667, 0.1667, 0.1626], ["Ga", 0.3333, 0.5, 0.1626], ["Ga", 0.5, 0.8333, 0.1626], ["Ga", 0.5, 0.3333, 0.1626], ["Ga", 0.6667, 0.6667, 0.1626], ["Ga", 0.8333, 1.0, 0.1626], ["Ga", 0.6667, 0.1667, 0.1626], ["Ga", 0.8333, 0.5, 0.1626], ["Ga", 0.0, 0.8333, 0.1626], ["Ga", 1.0, 0.3333, 0.1626], ["N", 0.0, 0.5, 0.176], ["N", 0.1667, 0.8333, 0.176], ["N", 0.0, 0.0, 0.176], ["N", 0.1667, 0.3333, 0.176], ["N", 0.3333, 0.6667, 0.176], ["N", 0.3333, 0.1667, 0.176], ["N", 0.5, 0.5, 0.176], ["N", 0.6667, 0.8333, 0.176], ["N", 0.5, 0.0, 0.176], ["N", 0.6667, 0.3333, 0.176], ["N", 0.8333, 0.6667, 0.176], ["N", 0.8333, 0.1667, 0.176], ["Ga", 0.0, 0.5, 0.2168], ["Ga", 0.1667, 0.8333, 0.2168], ["Ga", 0.0, 0.0, 0.2168], ["Ga", 0.1667, 0.3333, 0.2168], ["Ga", 0.3333, 0.6667, 0.2168], ["Ga", 0.3333, 0.1667, 0.2168], ["Ga", 0.5, 0.5, 0.2168], ["Ga", 0.6667, 0.8333, 0.2168], ["Ga", 0.5, 0.0, 0.2168], ["Ga", 0.6667, 0.3333, 0.2168], ["Ga", 0.8333, 0.6667, 0.2168], ["Ga", 0.8333, 0.1667, 0.2168], ["N", 0.1667, 0.6667, 0.2302], ["N", 0.3333, 1.0, 0.2302], ["N", 0.1667, 0.1667, 0.2302], ["N", 0.3333, 0.5, 0.2302], ["N", 0.5, 0.8333, 0.2302], ["N", 0.5, 0.3333, 0.2302], ["N", 0.6667, 0.6667, 0.2302], ["N", 0.8333, 1.0, 0.2302], ["N", 0.6667, 0.1667, 0.2302], ["N", 0.8333, 0.5, 0.2302], ["N", 0.0, 0.8333, 0.2302], ["N", 1.0, 0.3333, 0.2302], ["H", 0.3333, 1.0, 0.2515], ["H", 0.1667, 0.1667, 0.2515], ["H", 0.3333, 0.5, 0.2515], ["H", 0.5, 0.8333, 0.2515], ["H", 0.6667, 0.6667, 0.2515], ["H", 0.6667, 0.1667, 0.2515], ["H", 0.8333, 0.5, 0.2515], ["H", 0.0, 0.8333, 0.2515], ["H", 1.0, 0.3333, 0.2515], ["Si", 0.3151, 0.6986, 0.8278], ["Al", 0.5161, 0.6656, 0.9442], ["O", 0.76, 0.5626, 0.7573], ["Al", 0.4832, 0.9794, 0.8987], ["O", 0.5325, 0.6119, 0.6748], ["O", 0.5069, 0.1676, 0.6741], ["N", 0.5435, 0.5336, 0.9608], ["O", 0.7203, 0.937, 0.8698], ["Al", 0.6561, 0.9327, 0.7042], ["O", 0.2194, 0.0843, 0.6696], ["Al", 0.1751, 0.5052, 0.9444], ["Al", 0.0124, 0.0298, 0.9164], ["Al", 0.6696, 0.2262, 0.6937], ["O", 0.044, 0.5469, 0.9603], ["O", 0.7512, 0.8581, 0.8173], ["O", 0.9337, 0.723, 0.8118], ["N", 0.3496, 0.5605, 0.8178], ["O", 0.6322, 0.3207, 0.9599], ["O", 0.3848, 0.2102, 0.8661], ["N", 0.7048, 0.0807, 0.8128], ["Al", 0.8614, 0.6415, 0.8917], ["Al", 0.3295, 0.8522, 0.6437], ["Al", 0.9625, 0.9326, 0.7024], ["Al", 0.5369, 0.5015, 0.8926], ["O", 0.0482, 0.6369, 0.6828], ["O", 0.4576, 0.8331, 0.8339], ["O", 0.5084, 0.596, 0.7264], ["N", 0.0717, 0.4038, 0.807], ["Al", 0.503, 0.1733, 0.6374], ["Al", 0.106, 0.9481, 0.6468], ["O", 0.9652, 0.8394, 0.6701], ["Al", 0.6553, 0.6675, 0.7042], ["Al", 0.7198, 0.8002, 0.8872], ["O", 0.6583, 0.3176, 0.6221], ["O", 0.1367, 0.2768, 0.621], ["O", 0.8267, 0.5683, 0.6417], ["Al", 0.0459, 0.323, 0.8893], ["Al", 0.4072, 0.6796, 0.7369], ["Al", 0.0053, 0.2645, 0.8349], ["Al", 0.3576, 0.1862, 0.8999], ["N", 0.1609, 0.4917, 0.9075], ["O", 0.2823, 0.6264, 0.7681], ["Si", 0.637, 0.1811, 0.8017], ["Si", 0.2288, 0.4764, 0.7903], ["O", 0.5646, 0.6756, 0.9071], ["O", 0.9786, 0.5559, 0.7774], ["O", 0.4354, 0.3547, 0.9155], ["Al", 0.1354, 0.2444, 0.6908], ["Al", 0.7681, 0.1102, 0.8853], ["Al", 0.1037, 0.5244, 0.7108], ["Al", 0.8317, 0.8335, 0.9493], ["Si", 0.8121, 0.4146, 0.6394], ["Al", 0.6133, 0.9715, 0.8431], ["O", 0.5365, 0.0207, 0.9661], ["N", 0.9684, 0.1644, 0.912], ["O", 0.5892, 0.0654, 0.8699], ["O", 0.1607, 0.6873, 0.7314], ["Al", 0.3263, 0.2737, 0.7806], ["O", 0.163, 0.8557, 0.772], ["O", 0.5879, 0.1243, 0.7676], ["Al", 0.3745, 0.4869, 0.6989], ["Al", 0.654, 0.9778, 0.6381], ["O", 0.2973, 0.5957, 0.7063], ["O", 0.9402, 0.4285, 0.6211], ["O", 0.6338, 0.8129, 0.6231], ["O", 0.9622, 0.114, 0.815], ["O", 0.3548, 0.704, 0.6301], ["O", 0.3452, 0.6365, 0.9591], ["O", 0.2377, 0.624, 0.858], ["O", 0.8766, 0.7021, 0.9601], ["N", 0.1819, 0.86, 0.6273], ["O", 0.0002, 0.1365, 0.667], ["Al", 0.124, 0.841, 0.809], ["N", 0.5006, 0.0082, 0.6267], ["Al", 0.191, 0.9846, 0.7473], ["O", 0.1793, 0.0566, 0.9128], ["O", 0.7726, 0.5992, 0.6999], ["O", 0.3586, 0.0671, 0.7273], ["O", 0.8603, 0.8578, 0.9125], ["O", 0.3435, 0.125, 0.9648], ["Al", 0.2514, 0.9918, 0.938], ["O", 0.7821, 0.9832, 0.7688], ["O", 0.6329, 0.3135, 0.7204], ["O", 0.8634, 0.2484, 0.7607], ["Al", 0.0191, 0.6804, 0.9427], ["N", 0.0325, 0.6843, 0.9047], ["O", 0.1898, 0.1242, 0.7627], ["O", 0.4473, 0.5039, 0.6231], ["N", 0.2558, 0.379, 0.7684], ["O", 0.7982, 0.722, 0.8653], ["O", 0.2716, 0.3843, 0.6677], ["Si", 0.8091, 0.011, 0.8022], ["O", 0.3003, 0.8895, 0.6803], ["Al", 0.9264, 0.3812, 0.7863], ["O", 0.7598, 0.3542, 0.7995], ["O", 0.6551, 0.033, 0.9165], ["Al", 0.3397, 0.0662, 0.6902], ["Al", 0.1638, 0.2543, 0.7404], ["Al", 0.7933, 0.7347, 0.8275], ["Al", 0.777, 0.4874, 0.728], ["Al", 0.5067, 0.1491, 0.9505], ["O", 0.0153, 0.0097, 0.6227], ["O", 0.2979, 0.3117, 0.7131], ["O", 0.5032, 0.1524, 0.8184], ["N", 0.6672, 0.8364, 0.9596], ["O", 0.6653, 0.5646, 0.8149], ["N", 0.8961, 0.2585, 0.8653], ["N", 0.7301, 0.1204, 0.7137], ["O", 0.5919, 0.9006, 0.6701], ["Al", 0.1899, 0.6614, 0.8933], ["Al", 0.4848, 0.4901, 0.8233], ["O", 0.1632, 0.8383, 0.9587], ["N", 0.9832, 0.0134, 0.958], ["N", 0.0761, 0.3428, 0.7144], ["O", 0.7718, 0.8535, 0.7053], ["O", 0.8247, 0.1562, 0.9648], ["Al", 0.903, 0.6553, 0.6729], ["Al", 0.5974, 0.4383, 0.9383], ["Si", 0.9845, 0.1384, 0.6346], ["O", 0.9089, 0.4445, 0.7203], ["O", 0.1548, 0.3246, 0.86], ["O", 0.0857, 0.8826, 0.7181], ["O", 0.3477, 0.8102, 0.9017], ["O", 0.5359, 0.859, 0.7324], ["Al", 0.4966, 0.6704, 0.6432], ["Al", 0.2902, 0.4914, 0.8557], ["Al", 0.3129, 0.3368, 0.637], ["O", 0.1278, 0.3419, 0.9627], ["O", 0.3733, 0.2182, 0.6236], ["Al", 0.3592, 0.1531, 0.8328], ["O", 0.4624, 0.5116, 0.8608], ["Al", 0.1536, 0.6866, 0.7692], ["O", 0.2082, 0.9958, 0.8257], ["Al", 0.5111, 0.2032, 0.746], ["Al", 0.704, 0.0694, 0.7534], ["Al", 0.675, 0.0046, 0.9507], ["O", 0.4801, 0.2988, 0.7682], ["Al", 0.9, 0.2783, 0.725], ["O", 0.0496, 0.0986, 0.7168], ["Al", 0.8116, 0.5517, 0.7906], ["Al", 0.1568, 0.7827, 0.7032], ["N", 0.8281, 0.1136, 0.624], ["N", 0.7, 0.52, 0.9069], ["Al", 0.9829, 0.1845, 0.9494], ["N", 0.4212, 0.0804, 0.9182], ["O", 0.3694, 0.3099, 0.8165], ["O", 0.7856, 0.3314, 0.6678], ["O", 0.2061, 0.7291, 0.81]]}, "definitions": "The barrier for holes is the channel's valence edge less the insulator's, and that for electrons is the insulator's conduction edge less the channel's. By our own rule, the glass's valence edge passes over one filled level for every 20 anions, which in oxides usually puts it 0.2 to 0.7 eV under the highest, and with nitrogen can put it further. Its conduction edge passes over up to as many empty levels that are spread over fewer than ten atoms.", "run_times": ["r²SCAN and HSE06 on the channel's crystal (4 atoms): 11 s on 16 vCPUs (Intel Xeon).", "melt, quench and vibrations of the glass with PET-MAD, 6 runs (125 atoms): 1,931 to 3,127 s each on 4 vCPUs (AMD EPYC).", "r²SCAN relaxation of the glass in the DFT code, 6 runs (125 atoms): 85 to 412 s each on 16 vCPUs (AMD EPYC, Intel Xeon).", "levels of the glass in the DFT code, once with HSE06 and twice with dielectric-dependent PBE0, 6 runs (125 atoms): 119 to 422 s each on 16 vCPUs (AMD EPYC, Intel Xeon).", "melt and quench of the insulator on the channel with PET-MAD, 10 runs (316 atoms): 1,594 to 2,667 s each on 16 vCPUs (AMD EPYC).", "r²SCAN relaxation of the stack in the DFT code, 10 runs (406 atoms): 342 to 750 s each on 16 vCPUs (AMD EPYC, Intel Xeon)."]}